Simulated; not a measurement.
{"defect": "a dangling bond on As, backed by one Al, one Ga and one In", "passivant": "Se in place of the As", "place": "1.1 Å into the In₀.₅Ga₀.₅As from interface 1, the upper As-terminated (001) face of In₀.₅Ga₀.₅As under Al₂O₃", "stack": "Al₂O₃ on As-terminated In₀.₅Ga₀.₅As(001)", "series": ["one dangling bond's passivants (at H106, a dangling bond on As, backed by one Al, one Ga and one In) in a stack of Al₂O₃ on As-terminated In₀.₅Ga₀.₅As(001), by the passivant", "Se in place of the As on the dangling bonds in a stack of Al₂O₃ on As-terminated In₀.₅Ga₀.₅As(001)"], "model": "The clean cell has 247 atoms and is 11.8 × 11.7 Å in the plane. It repeats 20 Å of In₀.₅Ga₀.₅As and 12 Å of amorphous Al₂O₃, with no vacuum. The cell is a periodic stack of 20 Å of In₀.₅Ga₀.₅As(001), at its own r²SCAN lattice in the plane, and 12 Å of amorphous Al₂O₃, of about 3.2 g/cm³. The alloy is ordered, with In and Ga in alternate planes that are normal to the interface. The channel's two faces have 13 As–Al and 4 As–H bonds, and 4 As–As between their own atoms. The film has just enough oxygen to close every shell. The learned potentials NEP89 and PET-MAD melted the film and cooled it over about 110 ps, with restraints that kept the faces' chosen bonds, the layers and a small dipole, and kept it from crystallising. It was chosen from several such quenches for a clean gap and a weak field in the channel, in r²SCAN. r²SCAN made and undid 12 defects in it, to let it settle, and relaxed its atoms and its period. A real interface has many local structures, and this is only one model. Its faces' As was allowed to bond to the film's metal but not to O, which sets a large dipole. Seven As atoms there are threefold. In HSE06 the film's bands, and probably its defects' levels with them, lie 1.7 eV lower against the channel than on a cation-terminated (001) face, and the barrier for electrons is 1.1 eV in place of 2.8. Measured barriers are nearer the latter.", "method": "Plane-wave PAW DFT in our DFT code, with waves that fade out about a cutoff of 510 eV and end at 561, the one k-point (¼, ¼, ¼) and 0.01 eV of Gaussian smearing. The meta-GGA r²SCAN and the screened hybrid HSE06 each relaxed all the atoms, at a fixed lattice. The learned potential PET-MAD, which knows no charge, relaxed 10 starts of the bare defect and 15 with the passivant, and proposed their forms. Rough neutral single points, and then the relaxed states' orbitals, suggested which charges could be stable with the Fermi level between about -1.6 and 1.4 eV on HSE06's scale below. No charge past ±4 was tried, nor past ±2 in a cell that differs from the clean one only by an O atom or an added H. r²SCAN relaxed the likeliest forms, and any that were built by rule, with the charge +1, 0 or −1 when bare and 0 with the passivant. HSE06 relaxed the lowest of them, and further starts. Each charge's lowest state was then solved again with a free spin and a search for lower electronic states. A charge counts only if it stays at the defect, and its periodic images are removed by this study's own solution of Komsa and Pasquarello's model for layered dielectrics. The single points are only of the charges that HSE06 holds. So small a cell can't show a shallow level. A layer's band edges are calculated apart, in the same functional on a k-mesh, and lined up by the potential at its inner atoms. They are the bulk material's, and lack a thin layer's confinement, though a monolayer's are those of the lone sheet. A crystal's have r²SCAN's shift from spin–orbit coupling, which nothing else has, and a glass's lie in the tails of its bands. No energy has vibrations or temperature.", "known_errors": "Against 10 measured activation energies of H₂'s reaction with dangling bonds and of the H's loss, with zero-point terms, HSE06 was 0.35 eV off on average (16% of their size). That missed our marks, but beat predicting no change between like cases. The others' mean misses were: HISS 0.36 eV (17%), r²SCAN 0.39 eV (18%). At the Si and Ge of a channel, its barriers counted from H₂ in the gas were on average 0.33 eV too low (21%), and its energies to free an H atom 0.48 eV too high (18%). Some of the measured barriers count from H₂ dissolved in the oxide, which could move that first error by 0.1 eV (6%) either way. Those are all in Si, SiGe, SiC or SiO₂, and no other material's, passivant's or step's energy was checked. r²SCAN's anharmonic X–H stretches were on average 2.6% from 12 measured ones, some of them on free surfaces. That failed our check, as it did no better between like cases than predicting no change. Against 10 measured levels of dangling bonds at Si and SiC under SiO₂, HSE06 was 0.58 eV off on average (28% of the gap). That failed our check, as it did no better between like cases than predicting no change. On Si its +1/0 levels were on average 0.31 eV too low (28%), and its 0/−1 levels 0.13 eV too high (12%). On SiC those of a C adatom over a second-layer C, which may not be the measured centre, were 2.01 eV too high (62%). Against 46 measured levels of main-group defects in bulk crystals, placed in the middle of such stacks' channels, HSE06 gave a value for 43, and was 0.13 eV off on average (7% of the gap). That missed our marks, but beat predicting no change between like cases. Against 24 measured levels of transition metals placed likewise, HSE06 was 0.18 eV off on average (13% of the gap). That passed our check. Against 9 measured levels in insulators, which are less surely assigned, HSE06 gave a value for 7, and was 0.54 eV off on average (8% of the insulator's calculated gap), mostly too low. That missed our marks, but beat predicting no change between like cases. Against 36 measured valence offsets at insulators, HSE06 was 0.73 eV off on average (36% of their size), mostly too low. That missed our marks, but beat predicting no change between like cases. HSE06's isotropic hyperfine couplings were a median of 22% from 9 measured ones. That missed our marks, but beat predicting no change between like cases. This stack's HSE06 barrier for holes from In₀.₅Ga₀.₅As into amorphous Al₂O₃, as a mean over its interfaces, is 1.17 eV (44%) over one laboratory's measurement. This stack's HSE06 barrier for electrons from the valence edge of In₀.₅Ga₀.₅As into amorphous Al₂O₃, as a mean over its interfaces, is 1.76 eV (52%) under the median of 2 laboratories' measurements. A 4×4 k-mesh moved r²SCAN's formation energies of seven defects by up to 0.03 eV (about 1%) in a stack on Si that is 12 Å wide, and a Si vacancy's by 0.18 eV (about 5%) in one of 11 Å. The search for forms had one round unless the method says two, and it can miss a lower one, above all in a glass. After one round, a harder search put some charge over 0.1 eV lower in r²SCAN in 18 of 70 random defects, by 0.55 eV on average (19% of those formation energies) and up to 1.3. After two, a third round did so in 8 of 50 others, by 0.47 eV on average (23% of those formation energies) and up to 1.0. A state with fewer than two unpaired electrons had our DFT code's light search for lower electronic states, and its standard one lowered none of 180 such states. In 139 defects, VASP's r²SCAN levels on the same structures differed by 0.02 eV on average (0.8% of the first layer's HSE06 gap). In 73 cases drawn at random, a wider search from another seed found a passivated form over 0.1 eV lower in r²SCAN for 21, by up to 3.44 eV (74% of its binding energy). In 69 cases, VASP's r²SCAN binding energy on the same structures differed by 0.03 eV on average (0.5%).", "notes": ["Bare: At a level outside the gap of In₀.₅Ga₀.₅As, one of the two charges would in time give its carrier to those bands. It stays at the defect here, since this thin cell's gap is wider or its own atoms hold it.", "With the passivant: No other charge was run, as no form had an orbital at the defect that could take one in that range. This cell can't show a shallow level."], "conventions": "Edges, levels and orbitals count from each functional's own valence edge of In₀.₅Ga₀.₅As, where that layer comes nearest to the bare defect. A built-in field makes that edge vary with depth, which moves any energy that changes the charge. A binding energy is what it takes to remove the passivant, and a reaction energy is negative where passivation gives energy off. A solid element has its r²SCAN structure, with rVV10 for As, a dense k-mesh, and no spin unless it's Cr, Mn, Fe, Co or Ni. An energy at an edge or at mid-gap has the Fermi level there in In₀.₅Ga₀.₅As, and each defect in its lowest held charge. Atoms keep their numbers in the clean stack, added ones follow those, and z runs across the layers. Each near atom is at its periodic image nearest the defect, so a bond may cross the cell's edge. An IAO charge is an atom's charge in our DFT code's intrinsic atomic orbitals.", "band_edges_eV": {"HSE06": {"In₀.₅Ga₀.₅As": {"valence": 0.0, "conduction": 0.52}, "amorphous Al₂O₃": {"valence": -4.07, "conduction": 1.37}}, "HISS": {"In₀.₅Ga₀.₅As": {"valence": 0.0, "conduction": 0.84}, "amorphous Al₂O₃": {"valence": -4.67, "conduction": 1.84}}, "TASK": {"In₀.₅Ga₀.₅As": {"valence": 0.0, "conduction": 0.83}, "amorphous Al₂O₃": {"valence": -3.77, "conduction": 2.35}}, "r²SCAN": {"In₀.₅Ga₀.₅As": {"valence": 0.0, "conduction": 0.19}, "amorphous Al₂O₃": {"valence": -3.41, "conduction": 0.96}}, "G₀W₀ from HSE06, in the bulk crystal, on HSE06's scale, with no like correction to the defect's levels": {"known_error": "G₀W₀'s edges aren't shown to be better than the hybrids'. It has no vertex terms or vibrations, its gap of Si is 1.41 eV, or 26% over the 1.12 measured at room temperature, and a start from r²SCAN made seven crystals' gaps 6 to 15% narrower.", "In₀.₅Ga₀.₅As": {"valence": -0.53, "conduction": 0.14}}}, "reaction_energy_at_mid-gap_eV": {"exchanging atoms with trigonal Se and grey As": {"HSE06": -1.0, "HISS": -1.08, "r²SCAN": -1.08}}, "effect on the gap of In₀.₅Ga₀.₅As": {"bare, it has the charge +1 across the gap, as a fixed charge or an ionised donor; with the passivant, it is neutral across the gap": ["HSE06", "r²SCAN"], "bare, it has a deep level in the gap; with the passivant, it is neutral across the gap": ["HISS"]}, "lowest_held_charges_as_the_Fermi_level_rises_through_that_gap": {"bare": {"HSE06": ["+1"], "HISS": ["+1", "0", "−1"], "TASK": ["+1", "−1"], "r²SCAN": ["+1"]}, "passivated": {"HSE06": ["0"], "HISS": ["0"], "r²SCAN": ["0"]}}, "charge_transition_levels_eV": {"bare": {"+1/0": {"HSE06": 0.56, "HISS": 0.68, "TASK": 0.44, "r²SCAN": 0.28}, "0/−1": {"HSE06": 0.62, "HISS": 0.77, "TASK": 0.41, "r²SCAN": 0.41}}, "passivated": "No deep level was found."}, "agreement_of_the_functionals": {"all_give_the_reaction_with_the_elements_one_sign": true, "all_give_one_effect_on_the_gap": false}, "bare_at_mid-gap_in_HSE06": [{"charge": "+1", "net_spin_moment_mu_B": 0, "atoms": [{"atom": "As101", "bonds_angstrom": {"Al236": 2.502, "Ga94": 2.529, "As98": 2.541, "In93": 2.727}, "bond_angles_degrees": [100.6, 106.5, 107.2, 109.4, 110.6, 121.7], "iao_charge": -0.1, "iao_charge_in_the_clean_stack": -0.12}, {"atom": "Al184", "bonds_angstrom": {"O215": 1.718, "O187": 1.739, "O172": 1.779, "O221": 1.833}, "bond_angles_degrees": [86.6, 90.8, 97.4, 110.4, 128.7, 131.5], "iao_charge": 1.37, "iao_charge_in_the_clean_stack": 1.35}, {"atom": "O214", "bonds_angstrom": {"Al179": 1.794, "Al135": 1.822, "Al113": 1.928}, "bond_angles_degrees": [103.3, 114.1, 121.2], "iao_charge": -0.89, "iao_charge_in_the_clean_stack": -0.86}], "new_bonds_angstrom": {"As98–As101": 2.54}, "broken_bonds_angstrom": {"Al184–O214": 2.52}, "largest_move_of_a_host_atom_angstrom": {"within 5 Å": 0.9, "beyond": 0.21}, "included_correction_for_periodic_images_eV": 0.05}], "passivated_in_HSE06": [{"charge": "0", "net_spin_moment_mu_B": 0, "atoms": [{"atom": "Se248", "bonds_angstrom": {"Al236": 2.391, "Ga94": 2.44, "In93": 2.748}, "bond_angles_degrees": [112.3, 116.2, 128.5], "iao_charge": -0.27}], "new_bonds_angstrom": {"In93–Se248": 2.75, "Ga94–Se248": 2.44, "Al236–Se248": 2.39}, "largest_move_of_a_host_atom_angstrom": {"within 5 Å": 0.07, "beyond": 0.04}, "included_correction_for_periodic_images_eV": 0.0, "near_atoms_angstrom": {"Se248": [0.0, 0.0, 0.0], "Al236": [0.03, 0.47, 2.35], "Ga94": [1.3, 1.62, -1.28], "In93": [-1.81, -1.51, -1.42], "O247": [2.19, -1.54, 1.94], "O220": [-0.31, -1.1, 3.1], "O116": [1.69, 1.06, 2.71], "O148": [-1.32, 1.51, 2.89], "As98": [-2.9, 2.2, -0.01], "Al225": [0.9, -2.35, 2.68], "As86": [2.7, 0.03, -2.64], "O201": [-2.92, -0.92, 2.5], "Al117": [-1.81, -2.19, 2.81], "Al223": [2.96, -0.23, 2.69], "As87": [-0.03, -2.77, -2.89], "As85": [-0.12, 3.09, -2.7], "As102": [2.54, 3.22, 0.45]}}], "run_times": ["r²SCAN relaxation in our DFT code, 8 runs (246 to 247 atoms): 162 to 549 s each on 16 vCPUs (AMD EPYC, Intel Xeon).", "search of the defect's forms with the learned potential PET-MAD, 2 runs (246 atoms): 183 to 223 s each on 16 vCPUs (AMD EPYC).", "r²SCAN single point with a search for lower states in our DFT code, 4 runs (246 to 247 atoms): 108 to 257 s each on 32 vCPUs (AMD EPYC).", "r²SCAN rough single points on the proposed forms in our DFT code, 3 runs (246 atoms): 49 to 189 s each on 16 vCPUs (Intel Xeon).", "HSE06 relaxation in our DFT code (247 atoms): 280 s on 32 vCPUs (AMD EPYC).", "HSE06 single point with a search for lower states in our DFT code, 4 runs (246 to 247 atoms): 51 to 57 s each on one H200.", "HSE06 relaxation in our DFT code, 4 runs (246 atoms): 18 to 58 s each on one H200.", "HISS single point with a search for lower states in our DFT code, 4 runs (246 to 247 atoms): 69 to 85 s each on one H200.", "TASK single point with a search for lower states in our DFT code, 4 runs (246 to 247 atoms): 102 to 497 s each on 32 vCPUs (AMD EPYC, Intel Xeon).", "r²SCAN relaxation in our DFT code, 3 runs (246 atoms): 14 to 19 s each on one H100.", "r²SCAN single point with a search for lower states in our DFT code (246 atoms): 15 s on one H100.", "HSE06 relaxation in our DFT code (246 atoms): 20 s on one H100.", "HSE06 single point with a search for lower states in our DFT code (246 atoms): 53 s on one H100.", "HISS single point with a search for lower states in our DFT code (246 atoms): 69 s on one H100."]}